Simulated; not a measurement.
{"formula": "W2Co3Rh3", "space_group": "P-6m2", "property": "relaxed structure and formation energy", "method": {"name": "r²SCAN", "program": "dft", "known_error": "On magnetic metals in our tests, it missed measured formation enthalpies by 0.08 eV per atom and volumes by 2% on average. Its competing phases and elements may have used any of our builds. Put on one zero, their energies agreed within 0.13 meV per atom in nine of ten, but about one magnetic run in fifty ended in another state."}, "notes": ["A learned potential took the relaxation's first steps, and DFT finished it. No distortion of lower symmetry was looked for, except any that an order of spins or orbitals brings, so the crystal may be unstable against one.", "The values with spin–orbit coupling rest on a further run, with no atom moved and the spins started along c. All the others leave it out.", "The hull is built from a list of measured and predicted phases of these elements, in the same method. Most of those were relaxed by a learned potential and then loosely by DFT, which in a few left the potential's cell as it was.", "In our tests the cohesive energies of 22 transition metals missed by 0.4 eV per atom on average, and a compound carries its elements' errors in proportion.", "The states at the Fermi level are averaged over about 0.1 eV.", "A label such as W1 counts that element's sites, in the structure's order.", "The formation energy is relative to bcc W, ferromagnetic fcc Co (lower in r²SCAN than its usual form) and fcc Rh.", "Our list of phases has no other structure of this formula, so none was compared.", "r²SCAN puts the magnetic metals Cr, Fe and Co too low in energy beside many of their compounds, so one that has been made can seem unstable, most of all where that element is among its competing phases. In our tests, the formation energies of CoSb, Co₂P, Zr₂Co, HfCo₂, FeGe, FeSi and Cr₃Si lay about 0.1 to 0.2 eV per atom above measured ones, but those of Pt's alloys with Cr or Fe (CrPt₃, FePt, FePt₃ and Fe₃Pt) lay about as far below.", "r²SCAN can give a metal moments that are too large, or that the real one lacks, and can choose the wrong order."], "caution": "Some of these results are doubtful; see the notes after them.", "structure": {"cell": {"a": 5.321, "c": 4.25}, "sites": [["W", "1a", 0, 0, 0], ["W", "1d", "1/3", "2/3", 0.5], ["Co", "3j", 0.4979, 0.5021, 0], ["Rh", "3k", 0.8307, 0.1693, 0.5]], "relaxed_in": "r²SCAN", "before_relaxation": {"source": "a calculated one from the Open Quantum Materials Database", "space_group": "P-6m2", "cell": {"a": 5.365, "c": 4.223}, "sites": [["W", "1a", 0, 0, 0], ["W", "1d", "1/3", "2/3", 0.5], ["Co", "3j", 0.4972, 0.5028, 0], ["Rh", "3k", 0.8299, 0.1701, 0.5]]}}, "values": {"formation_energy_eV_per_atom": -0.063, "energy_above_hull_meV_per_atom": 86, "cohesive_energy_eV_per_atom": 5.87, "band_gap_eV": 0.0, "states_at_fermi_level_per_eV_per_atom": 0.56, "unenhanced_sommerfeld_coefficient_mJ_per_K2_per_mol_of_atoms": 1.32, "density_g_per_cm3": 13.59, "volume_Å3_per_atom": 13.03, "magnetic_order": "antiferromagnetic", "kind_of_order_is_decided_in_this_method": false, "net_moment_μB_per_formula_unit": 0.0, "formation_energy_with_spin_orbit_eV_per_atom": -0.055, "band_gap_with_spin_orbit_eV": 0.0, "states_at_fermi_level_with_spin_orbit_per_eV_per_atom": 0.57, "dimensions_of_bonding": 3, "is_polar": false, "nearest_neighbours_Å": {"W–Co": 2.61, "Rh–Rh": 2.62, "W–Rh": 2.64}, "neighbours": {"W1": "6 Rh at 2.64 Å and 6 Co at 2.66 Å [anticuboctahedron]", "W2": "6 Co at 2.61 Å and 6 Rh at 2.66 Å [anticuboctahedron]", "Co": "4 W (2 at 2.61 and 2 at 2.66 Å), 4 Rh at 2.62 Å and 4 Co (2 at 2.63 and 2 at 2.69 Å) [anticuboctahedron]", "Rh": "4 Rh (2 at 2.62 and 2 at 2.70 Å), 4 Co at 2.62 Å and 4 W (2 at 2.64 and 2 at 2.66 Å) [anticuboctahedron]"}, "shortest_distances_of_other_pairs_Å": {"W–W": 3.74}, "lowest_mixture_of_other_formulas": [{"formula": "WRh2", "space_group": "Pnma", "share_of_atoms": 0.562, "formation_energy_eV_per_atom": -0.264, "structure_is_from": "Alexandria"}, {"formula": "Co", "share_of_atoms": 0.375}, {"formula": "W", "share_of_atoms": 0.062}], "energy_above_that_mixture_meV_per_atom": 86}, "notes_on_the_results": {"notes": ["The magnetic order is undecided, since the lowest states are too close to rank with confidence.", "In its magnetic order, a distortion shifts atoms by up to 0.02 Å, which is averaged out in the structure that is given."]}, "run_times": {"relaxation_and_ground_state": ["The learned potential PET-OMat, first guess at the structure, which DFT may not use (8 atoms): 10 s on 4 vCPUs (AMD EPYC).", "r²SCAN single point, 9 runs: from 14 s (8 atoms, 441 k-points, light settings) to 88 s (8 atoms, 1,200 k-points, spin-polarised) on 4 vCPUs (Intel Xeon), summing to 5.2 min.", "r²SCAN single point, 10 runs (16 atoms, spin-polarised): from 24 s (216 k-points, light settings) to 82 s (240 k-points, light settings) on 16 vCPUs, summing to 7.8 min.", "r²SCAN relaxation, 5 runs (spin-polarised): from 23 s (8 atoms, 441 k-points, 6 steps) to 71 s (16 atoms, 180 k-points, 5 steps) on 16 vCPUs (Intel Xeon), summing to 3.7 min.", "r²SCAN single point with band energies (16 atoms, 600 k-points, bands at 210 k-points, spin-polarised): 2.2 min on 16 vCPUs (Intel Xeon).", "r²SCAN single point with density of states (16 atoms, 108 k-points, 864-point k-mesh for the density of states, spin-polarised): 1.8 min on 16 vCPUs (Intel Xeon).", "r²SCAN+SOC single point with density of states (16 atoms, 108 k-points, 864-point k-mesh for the density of states): 4.4 min on 16 vCPUs (AMD EPYC).", "Together these used 5.7 vCPU-hours."]}}